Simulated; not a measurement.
{"formula": "Na2TcBr6", "space_group": "P2_1/c", "property": "lattice thermal conductivity", "of": {"temperature_K": 600}, "method": {"name": "the phonons' Boltzmann equation with three-phonon, four-phonon and isotope scattering but none by spins, and wave-like tunnelling between branches, on forces from r²SCAN+rVV10", "program": "The DFT code, phono3py 4.13 and FourPhonon 1.3, with our own scripts for the force constants", "known_error": "In our tests near 300 K, some in PBEsol, crystals that were too anharmonic for this method or had imaginary modes came out at 0.3 to 4 times the measured value."}, "notes": ["The crystal is taken as perfectly ordered, and any mixing of its elements on one kind of site, as in a solid solution, would usually lower the conductivity, and greatly if their masses differ widely.", "The forces are those of the antiferromagnetic state that was calculated, at 0 K. Heat that the spins carry is left out, and so is their scattering of phonons. That scattering would lower the lattice's part, above all where the spins are disordered. In our test at 300 K, MnF₂, MnO and MnTe, and NiO and Fe₂O₃ with a U, came out at 0.7 to 1.4 times their measured conductivities, but Cr₂O₃ at 3.4 times.", "An element's sites are numbered in the order in which the structure lists them.", "Tc is taken as one isotope, and the defects that radioactive decay leaves in a real crystal, which lower its conductivity, are left out.", "Wavevectors q are in the reciprocal axes of the conventional cell.", "The remaining notes are on the crystal's structure and ground state.", "Without a U, the gap in r²SCAN+rVV10 of a compound with moments on an open d shell can be several times too narrow.", "r²SCAN+rVV10 can choose the wrong magnetic order, or give one to a crystal that really has none."], "caution": "Some of these results are doubtful; see the notes after them.", "structure": {"cell": {"a": 6.794, "b": 7.207, "c": 11.917, "beta": 123.25}, "sites": [["Na", "4e", 0.2979, 0.0951, 0.7599], ["Tc", "2a", 0, 0, 0], ["Br", "4e", 0.1189, 0.025, 0.2406], ["Br", "4e", 0.2303, 0.7023, 0.0547], ["Br", "4e", 0.3586, 0.1865, 0.057]], "relaxed_in": "r²SCAN+rVV10", "starting_structure": "a calculated one from the Alexandria database"}, "values": {"conductivity_W_per_m_K": null}, "ground_state": {"method": "r²SCAN+rVV10", "program": "dft", "energy_above_hull_meV_per_atom": 0, "magnetic_order": "antiferromagnetic"}, "notes_on_the_results": {"notes": ["The conductivity isn't settled, since in displacements as large as thermal motion's at 600 K the cubic forces are 31.2% of the harmonic ones, and we trust force constants of the lattice at rest only up to 30%. The fitted force constants give no imaginary phonon.", "Its phonons' widths are on average 22.3% of their frequencies, counting none as over 100%, where we trust this perturbation theory only up to 8%. Without four-phonon scattering, whose calculated rates are unsure once they are so high, the mean width would be 11.7%. The solution itself came to 0.31 W/(m K), as a mean over directions. That and the figures below may be far off, and count as no values. In our tests, crystals that were too anharmonic mostly came out at 0.4 to 0.9 times their measured conductivities, but CuI at 4 times. The force constants were fitted to the forces in 78 randomly displaced supercells, with Born charges found by perturbation theory with PBEsol+U, on the crystal as relaxed in that, with a U of 3.5 eV on Tc.", "By direction, the solution came to 0.32 W/(m K) along a, 0.33 along b and 0.28 along c, and its principal values are 0.28, 0.33 and 0.34. The lowest lies 3° from c.", "The heat capacity is 1.51 MJ/(m³ K). In displacements as large as classical thermal motion's, the cubic forces are 31% of the harmonic ones. The strongest bonds set that figure, which says little of a loosely held atom. Over all the modes, most of which carry little heat, the phonons' widths are on average 22.3% of their frequencies, and would be 11.7% without four-phonon scattering. Four-phonon collisions make 36% of the scattering of those that carry the heat.", "Half of the heat is carried by phonons below 22 cm⁻¹, and nine tenths below 94, in a spectrum that reaches 262 and whose widest gap runs from 201 to 225. Half is carried by free paths of over 4.2 nm, in modes that hold 0.65% of the heat capacity. Half is carried by phonons that are faster than 1.3 km/s, and half by those that live longer than 2.8 ps. These medians follow whichever modes still carry the heat, so more scattering can raise them.", "By frequency, in steps of 25 cm⁻¹ from zero, the shares of the heat are 58, 27, 3, 2, 2, 0, 1, 0, 0 and 4%, with 2% above 250. By branch, counted from the lowest at each wavevector, the first 6 carry 25, 27, 21, 8, 2 and 1%, and the other 48 together 16%.", "These are the 8 modes with the largest shares of the heat on this mesh of 405 wavevectors, each with its number of equivalent wavevectors, its frequency, speed and lifetime, and their joint share: branch 3 at q = (0, 1/9, 0), ×2, 14 cm⁻¹, 2.6 km/s, 8.9 ps, 3.0%; branch 3 at q = (0, 0, 1/5), ×2, 18 cm⁻¹, 2.5 km/s, 7.2 ps, 2.8%; branch 3 at q = (1/9, 0, 0), ×2, 16 cm⁻¹, 2.4 km/s, 6.2 ps, 2.2%; branch 2 at q = (0, 1/9, 0), ×2, 9 cm⁻¹, 1.7 km/s, 15 ps, 2.1%; branch 2 at q = (1/9, 1/9, −1/5), ×4, 13 cm⁻¹, 1.5 km/s, 9.9 ps, 2.1%; branch 3 at q = (1/9, 0, −1/5), ×2, 17 cm⁻¹, 2.6 km/s, 5.3 ps, 2.0%; branch 1 at q = (1/9, 1/9, 0), ×4, 11 cm⁻¹, 1.3 km/s, 11 ps, 1.9%; branch 2 at q = (1/9, 1/9, 0), ×4, 13 cm⁻¹, 1.5 km/s, 8.6 ps, 1.9%. The modes nearest Γ also stand for the longer waves that the mesh misses, so their shares, and those of the lowest frequencies, depend on the mesh. The four-phonon rates are sampled at random, so the lifetime and share of a mode that is scattered mostly that way can be far off.", "It would be 27% higher without four-phonon scattering, the same with one isotope of each element, and the same by relaxation times, which treat every collision as resisting the flow. Tunnelling between modes gives 57% of it, or 0.18 W/(m K), which is left out of the shares of the heat above. Our own correction for the longest sound waves, which phono3py's mesh samples poorly, gives 7% of the conductivity. In grains of 100 nm, whose walls scatter every phonon, it is 0.30 W/(m K), or 97% as much. That includes 0.18 W/(m K) of tunnelling, which was calculated again with the walls' scattering added to the modes' widths. Of the heat in those grains, tunnelling aside, half is carried below 23 cm⁻¹ and nine tenths below 104, and the lowest three branches carry 71%. With tunnelling, the conductivity within such a grain is 0.31 W/(m K) along a, 0.31 along b and 0.27 along c. Tunnelling isn't calculated again for the mean values without four-phonon scattering and with one isotope of each element, but is held at 0.18 W/(m K).", "By the fitted force constants, the lowest optical mode at Γ is 25 cm⁻¹, moving the atoms mostly along a, with 73% of its kinetic energy on Br (35% on Br2 and 27% on Br3), 14% on Tc and 12% on Na; and the lowest mode of the waves that double the cell, at q = (0, 0, 1/2), is 19 cm⁻¹, moving the atoms mostly along a, with 77% of its kinetic energy on Br (29% on Br2 and 27% on Br3) and 15% on Tc. Under 40 cm⁻¹ the fit can be off by tens of cm⁻¹, and can hide a weak instability. A mode can be low because its atoms are heavy, so these shares needn't show which atom is held most loosely.", "At 600 K its phonons are strongly damped. Heat then also shifts their frequencies, which is left out, and can change the value by a third or more.", "A separate calculation of its harmonic spectrum, by frozen waves, found no imaginary mode at its own wavevectors."]}, "run_times": {"this_property": ["Drawing of randomly displaced supercells: 1 s on 4 vCPUs (AMD EPYC).", "r²SCAN+rVV10 single point, 82 runs (spin-polarised): from 18 s (72 atoms, 4 k-points) to 2.3 min (90 atoms, 12 k-points) on 16 vCPUs, summing to 71 min.", "PBEsol+U single point (18 atoms, 24 k-points, spin-polarised): 27 s on 4 vCPUs (Intel Xeon).", "PBEsol+U single point (18 atoms, 90 k-points, spin-polarised): 33 s on 16 vCPUs (Intel Xeon).", "PBEsol+U relaxation (18 atoms, 24 k-points, spin-polarised, 5 steps): 18 s on 16 vCPUs (Intel Xeon).", "PBEsol+U single point with band energies, 2 runs (18 atoms, 90 k-points, spin-polarised): 33 s (bands at 59 k-points) and 74 s (bands at 107 k-points) on 16 vCPUs (Intel Xeon).", "PBEsol+U DFPT permittivity and Born charges with their ground state (18 atoms, 36 k-points, further k-points of its own for the field's response, spin-polarised): 3.0 min on 16 vCPUs (Intel Xeon).", "phono3py and FourPhonon, phonon Boltzmann transport with three-phonon scattering and randomly sampled four-phonon processes, after a fit of force constants to given forces (18 atoms, 405 three-phonon q-points): 4.8 min on 16 vCPUs (AMD EPYC).", "Together these used 22 vCPU-hours."]}}